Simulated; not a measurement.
{"formula": "KHg2F8", "space_group": "C2/m", "property": "effective masses", "method": {"name": "r²SCAN+rVV10 without spin–orbit coupling or phonons, as the bare bands' conductivity masses, averaged over each edge's carriers at 300 K", "program": "The DFT code and BoltzTraP2 26.3.1"}, "notes": ["The layers lie in the ab plane.", "A carrier's mass is the harmonic mean over directions.", "The distance to the next band is the least at one k-point, among the states within 0.1 eV of the edge.", "The moments are held in their order, which a real crystal may have lost at 300 K. Another order, even of nearly the same energy, can halve or double a heavy mass.", "Values are capped at 50 mₑ. A heavier mass is only rough, and the interpolation's noise can make it far too light.", "The remaining notes are on the crystal's structure and ground state.", "r²SCAN+rVV10 can choose the wrong magnetic order, or give one to a crystal that really has none."], "caution": "Some of these results are doubtful; see the notes after them.", "values": {"electron_mass_mₑ": 21, "electron_masses_by_direction_mₑ": {"at 19° from the normal to the bc plane": 12, "along b": 20, "at 19° from c": "over 50"}, "electron_mass_within_layers_mₑ": 18, "electron_density_of_states_mass_mₑ": 11, "effective_density_of_conduction_states_at_300_K_per_cm3": 9.3e+20, "distance_to_the_next_conduction_band_of_its_spin_eV": 0.3, "hole_mass_mₑ": 13, "hole_masses_by_direction_mₑ": {"at 10° from the normal to the bc plane": 5.4, "along b": 28, "at 10° from c": "over 50"}, "hole_mass_within_layers_mₑ": 10, "hole_density_of_states_mass_mₑ": 12, "effective_density_of_valence_states_at_300_K_per_cm3": 1.1e+21, "distance_to_the_next_valence_band_of_its_spin_eV": 1.27}, "structure": {"cell": {"a": 9.424, "b": 7.899, "c": 5.099, "beta": 103.2}, "sites": [["K", "2a", 0, 0, 0], ["Hg", "4i", 0.352, 0, 0.7054], ["F", "4i", 0.137, 0, 0.6205], ["F", "4i", 0.4281, 0, 0.2268], ["F", "8j", 0.1456, 0.2521, 0.2655]], "relaxed_in": "r²SCAN+rVV10", "starting_structure": "a calculated one from the Alexandria database"}, "ground_state": {"method": "r²SCAN+rVV10", "program": "dft", "energy_above_hull_meV_per_atom": 63, "magnetic_order": "antiferromagnetic"}, "notes_on_the_results": {"notes": ["Electrons: 11.6 mₑ at 19° from the normal to the bc plane, 20.2 along b and 150 at 19° from c, with a harmonic mean of 21.0. Within the layers the mass runs from 15.8 mₑ along a to 20.2 along b, with a harmonic mean of 17.7. Their density-of-states mass, with all bands and valleys, is 11.1 mₑ. At the edge's own wavevector, the next band of its spin lies 0.46 eV higher. Among the states within 0.1 eV of the edge, that vertical distance falls to about 0.30 eV.", "Holes: 5.42 mₑ at 10° from the normal to the bc plane, 27.8 along b and 91 at 10° from c, with a harmonic mean of 13.0. Within the layers the mass runs from 6.31 mₑ along a to 27.8 along b, with a harmonic mean of 10.3. Their density-of-states mass, with all bands and valleys, is 12.4 mₑ. At the edge's own wavevector, the next band of its spin lies 1.42 eV lower. Among the states within 0.1 eV of the edge, that vertical distance falls to about 1.27 eV.", "The gap of these bands, 0.11 eV, is well under HSE06's, 0.19, so their edges may be other states than the real ones, or have other shapes.", "The magnetic cell is twice as large as the crystal's primitive cell. That folds the bands, so the next band can be the same one, brought from another wavevector.", "The remaining notes are on the crystal's structure and ground state.", "The crystal's relaxation moved far from the starting structure.", "Another structure of this formula, one built by analogy with a form of KCe₂F₈, in space group P-1, lies 60 meV per atom below the crystal.", "In r²SCAN+rVV10, a gap as narrow as this crystal's is often half the real one, or less."], "on_the_method": {"known_error": "We have no test on magnets or on bands as narrow as its electrons' and holes', whose masses depend strongly on the functional, and whose real carriers often hop as small polarons."}}, "run_times": {"this_property": ["r²SCAN+rVV10 single point with band energies, 5 runs (22 atoms, 240 k-points, spin-polarised): from 37 s (bands at 52 k-points) to 2.8 min (bands at 228 k-points) on 16 vCPUs (Intel Xeon), summing to 9.4 min.", "BoltzTraP2, band interpolation and Boltzmann transport (22 atoms, 6 bands, 297 irreducible k-points): 5 s on 4 vCPUs (AMD EPYC).", "Together these used 2.5 vCPU-hours."]}}